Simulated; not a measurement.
{"formula": "Zr6InBi2", "space_group": "P-62m", "property": "relaxed structure and formation energy", "method": {"name": "r²SCAN", "program": "dft", "known_error": "On compounds other than oxides and halides in our tests, it missed measured formation enthalpies by 0.06 eV per atom and volumes by 1.6% on average. Its competing phases and elements may have used any of our builds. Put on one zero, their energies agreed within 0.13 meV per atom in nine of ten, but about one magnetic run in fifty ended in another state."}, "notes": ["A learned potential took the relaxation's first steps, and DFT finished it. No distortion of lower symmetry was looked for, except any that an order of spins or orbitals brings, so the crystal may be unstable against one.", "The values with spin–orbit coupling rest on a further run, with no atom moved. All the others leave it out. In our tests on four compounds of Pb, formation energies lay 0.12 eV per atom below measured enthalpies on average without the coupling, and 0.03 below with it.", "The hull is built from a list of measured and predicted phases of these elements, in the same method. Most of those were relaxed by a learned potential and then loosely by DFT, which in a few left the potential's cell as it was.", "In our tests the cohesive energies of 22 transition metals missed by 0.4 eV per atom on average, and a compound carries its elements' errors in proportion.", "Without spin–orbit coupling, which lowers free atoms of Tl, Pb, Bi and Po, the cohesive energy is too high.", "The states at the Fermi level are averaged over about 0.1 eV.", "A label such as Zr1 counts that element's sites, in the structure's order.", "The formation energy is relative to ω-Zr (lower in r²SCAN than its usual form), tetragonal In and rhombohedral Bi.", "Our list of phases has no other structure of this formula, so none was compared."], "structure": {"cell": {"a": 7.809, "c": 4.044}, "sites": [["Zr", "3f", 0.4031, 0, 0], ["Zr", "3g", 0.7492, 0, 0.5], ["In", "1a", 0, 0, 0], ["Bi", "2d", "1/3", "2/3", 0.5]], "relaxed_in": "r²SCAN", "before_relaxation": {"source": "a calculated one from the Open Quantum Materials Database", "space_group": "P-62m", "cell": {"a": 7.841, "c": 4.01}, "sites": [["Zr", "3f", 0.4016, 0, 0], ["Zr", "3g", 0.747, 0, 0.5], ["In", "1a", 0, 0, 0], ["Bi", "2d", "1/3", "2/3", 0.5]]}}, "values": {"formation_energy_eV_per_atom": -0.387, "energy_above_hull_meV_per_atom": 13, "cohesive_energy_eV_per_atom": 4.95, "band_gap_eV": 0.0, "states_at_fermi_level_per_eV_per_atom": 0.34, "unenhanced_sommerfeld_coefficient_mJ_per_K2_per_mol_of_atoms": 0.81, "density_g_per_cm3": 8.4, "volume_Å3_per_atom": 23.73, "magnetic_order": "none", "formation_energy_with_spin_orbit_eV_per_atom": -0.367, "band_gap_with_spin_orbit_eV": 0.0, "states_at_fermi_level_with_spin_orbit_per_eV_per_atom": 0.35, "dimensions_of_bonding": 3, "is_polar": false, "nearest_neighbours_Å": {"Zr–In": 2.82, "Zr–Bi": 2.98}, "neighbours": {"Zr1": "4 Bi at 3.12 Å, 1 In at 3.15 Å and 6 Zr (2 at 3.38 and 4 at 3.42 Å)", "Zr2": "2 In at 2.82 Å, 2 Bi at 2.98 Å and 8 Zr (2 at 3.38, 2 at 3.39 and 4 at 3.42 Å)", "In": "9 Zr (6 at 2.82 and 3 at 3.15 Å) [tricapped trigonal prism]", "Bi": "9 Zr (3 at 2.98 and 6 at 3.12 Å)"}, "lowest_mixture_of_other_formulas": [{"formula": "Zr2Bi", "space_group": "I4/mmm", "share_of_atoms": 0.467, "formation_energy_eV_per_atom": -0.416, "structure_is_by_analogy": true}, {"formula": "Zr10In3Bi3", "space_group": "P-62m", "share_of_atoms": 0.356, "formation_energy_eV_per_atom": -0.429, "structure_is_from": "Alexandria"}, {"formula": "Zr3In", "space_group": "Pm-3m", "share_of_atoms": 0.178, "formation_energy_eV_per_atom": -0.298, "structure_is_from": "the Materials Project"}], "energy_above_that_mixture_meV_per_atom": 13}, "notes_on_the_results": {"notes": ["No lower state came from starting with parallel spins."]}, "run_times": {"relaxation_and_ground_state": ["The learned potential PET-MAD, first guess at the structure, which DFT may not use (9 atoms): 17 s on 4 vCPUs (AMD EPYC).", "r²SCAN single point, 5 runs (9 atoms): from 9 s (225 k-points, light settings) to 22 s (588 k-points) on 4 vCPUs (AMD EPYC), summing to 87 s.", "r²SCAN relaxation (9 atoms, 225 k-points, 6 steps): 30 s on 4 vCPUs (AMD EPYC).", "r²SCAN single point with band energies (9 atoms, 250 k-points, bands at 120 k-points): 16 s on 16 vCPUs (AMD EPYC).", "r²SCAN single point with density of states (9 atoms, 112 k-points, 896-point k-mesh for the density of states): 20 s on 4 vCPUs (AMD EPYC).", "r²SCAN+SOC single point with density of states (9 atoms, 112 k-points, 896-point k-mesh for the density of states): 31 s on 16 vCPUs (AMD EPYC).", "Together these used 23 vCPU-minutes."]}}